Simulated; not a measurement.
{"formula": "Cs2CdZnCl6", "space_group": "Fm-3m", "property": "effective masses", "method": {"name": "r²SCAN+rVV10 without spin–orbit coupling or phonons, as the bare bands' conductivity masses, averaged over each edge's carriers at 300 K", "program": "The DFT code and BoltzTraP2 26.3.1", "known_error": "In our tests against HSE06 with spin–orbit coupling, r²SCAN's mean masses were 8% off for the electrons of 12 semiconductors and 13% off for the holes of nine, which were mostly too light."}, "notes": ["The distance to the next band is the least at one k-point, among the states within 0.1 eV of the edge.", "Spin–orbit coupling splits a degenerate valence top, and in our tests on nine cubic crystals made the holes' density-of-states mass 1.8 times lighter.", "The remaining notes are on the crystal's structure and ground state.", "The gap of a halide in r²SCAN+rVV10 is typically 25 to 35% too narrow, by our tests."], "values": {"electron_mass_mₑ": 0.27, "electron_density_of_states_mass_mₑ": 0.26, "effective_density_of_conduction_states_at_300_K_per_cm3": 3.4e+18, "conduction_bottom_at": "Γ", "distance_to_the_next_conduction_band_eV": 4.24, "hole_mass_mₑ": 1.2, "hole_density_of_states_mass_mₑ": 5.9, "effective_density_of_valence_states_at_300_K_per_cm3": 3.6e+20, "valence_top_at": "Γ", "distance_to_the_next_valence_band_eV": 0.0}, "structure": {"cell": {"a": 10.182}, "sites": [["Cs", "8c", 0.25, 0.25, 0.25], ["Cd", "4a", 0, 0, 0], ["Zn", "4b", 0.5, 0.5, 0.5], ["Cl", "24e", 0.2577, 0, 0]], "relaxed_in": "r²SCAN+rVV10", "starting_structure": "a calculated one from the Alexandria database"}, "ground_state": {"method": "r²SCAN+rVV10", "program": "dft", "energy_above_hull_meV_per_atom": 21, "magnetic_order": "none"}, "notes_on_the_results": {"notes": ["Two bands meet at the valence top, to within 5 meV."]}, "run_times": {"this_property": ["r²SCAN+rVV10 single point with band energies, 3 runs (10 atoms, 4×4×4 k-mesh): from 8 s (bands at 1 k-point) to 9 s (bands at 43 k-points) on 4 vCPUs, summing to 26 s.", "r²SCAN+rVV10 single point with band energies, 4 runs (10 atoms, 4×4×4 k-mesh): from 6 s (bands at 88 k-points) to 14 s (bands at 320 k-points) on 16 vCPUs (Intel Xeon), summing to 43 s.", "BoltzTraP2, band interpolation and Boltzmann transport (10 atoms, 9 bands, 364 irreducible k-points): 12 s on 4 vCPUs (AMD EPYC).", "Together these used 14 vCPU-minutes."]}}